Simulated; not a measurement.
{"pair": "Ar–Pd", "atomic_numbers": [18, 46], "series": ["Short-range repulsion between Ar and another atom", "Short-range repulsion between Pd and another atom"], "about": "The energy of two neutral atoms as they're pushed together, over that of the separate atoms in the same method. It sets how an ion scatters and slows in plasma etching, sputtering and implantation. Each value is that of the lowest electronic state found with the nuclei at rest. A real collision can be too fast to stay in that state, and can eject electrons, and in a solid the neighbours change the last few eV.", "method": "All-electron calculations in PySCF, spin-unrestricted, with scalar relativity (spin-free X2C), Gaussian nuclei, density fitting and no spin–orbit coupling. The basis is Dyall's uncontracted all-electron triple-zeta one, to which we added even-tempered diffuse functions, and d and f functions in its gaps. It has no counterpoise correction. Of the functionals, r²SCAN is the main one, and only ωB97M-V has a term for dispersion.", "search": "At each distance r²SCAN searched the spins and the numbers of filled σ, π, δ and φ orbitals, in the like double-zeta basis, with real orbitals and the symmetry C2v. It moved one electron at a time, tried the neighbouring distances' configurations and orbitals, and tried opposite spins on the two atoms. The other methods ranked up to twelve of its configurations within 2 eV of its lowest, in that basis. Its own lowest few and each of theirs were then run in the triple-zeta basis, where each method gives its lowest. They all start from r²SCAN's orbitals, so they can miss a state that it puts higher or lacks, as where Hartree–Fock would part the two spins further, or slide into another of the same symmetry. No solution's stability was tested, so one may be a saddle point, and too high. For each free atom, up to eight within 2 eV were run in every method. A d-block atom was also run from every high-spin filling of its s and d orbitals, and of their hybrids. Under about 100 eV, Hartree–Fock then made a like search of its own for the pair, and gives the lower of its two results. MP2 and CCSD(T) weren't run on that search's states.", "correlated_methods": "CCSD(T) is unrestricted MP2 in the triple-zeta basis, plus the difference between CCSD(T) and MP2 in the double-zeta one, without its highest empty orbitals. For the pair it's the lowest over the configurations that are lowest in r²SCAN, ωB97M-V or MP2. A run with an amplitude over 0.6 has broken down, and isn't counted, for the pair or for an atom. CCSD(T) also needs the same Hartree–Fock determinant in both bases. So under 100 eV it isn't given where a jump in the difference between their MP2 correlation energies suggests otherwise, as at about 0.2% of points. MP2 and CCSD(T) correlate the outer 26 of the 64 electrons, and are given only at distances where a gap still lies between those and the rest. In MP2 tests of four heavy pairs that freeze shallow shells, that raised the repulsion by up to 4% at 20 to 110 eV, and by up to 16% at a few eV.", "formulas": "ZBL, Kr–C and Molière aren't calculations of this pair. They're the general screened Coulomb formulas that simulators of sputtering and implantation use, with the last two on Firsov's screening length, as in SDTrimSP's manual (Mutzke et al., report IPP 2019-02).", "numerical_checks": "A sample of 89 pairs was searched again, about twice as widely. Atoms with open d shells are the hardest to search, and there is one such atom in 39 of those pairs, and two in 14. Of the sample's 1845 distances, the second search was over 0.05 eV lower at 5 (at worst by 0.08 eV, for Mg–La at 2.2 Å, or 4% of its energy of 2.11 eV), and the first at 4 (at worst by 0.12 eV, for Br–Zr at 2 Å, or 7.1% of its energy of -1.67 eV). At 24 test geometries of 12 pairs, a much finer grid, exact integrals on the same density, and dropping fewer nearly dependent functions each moved r²SCAN's repulsion by at most 0.004 eV, and at most 0.7%.", "lab_check": "This sort of pair hasn't been checked against measurements, which we have only for pairs of noble gases. Pairs of noble gases missed our check against 26 curves of 14 pairs, which were fitted to the scattering of fast beams between 1954 and 1974, and mostly come from one review (Leonas, Sov. Phys. Usp. 15, 266 (1973)). At the middles of those curves, from 0.4 to 78 eV, r²SCAN's closest approach is off by a mean 5.4% (the mark was 5%, the signed mean is +3.7% and the worst 13%), CCSD(T)'s by 5.4% and the ZBL formula's by 9.7%. In its changes between pairs, of a mean 0.61 Å, r²SCAN is off by 21% (the mark was a third), with the right sign in 219 of the 222 over 0.1 Å.", "free_atoms_in_r²SCAN": {"Ar": {"spin": 0, "highest_filled_level_eV": -10.71}, "Pd": {"spin": 0, "highest_filled_level_eV": -4.03, "spin_in_other_methods": {"Hartree–Fock": 2}}}, "energies_eV": [{"distance_Å": 0.25, "r²SCAN": 8759.7, "LDA": 8739.2, "PBE0": 8756.0, "ωB97M-V": 8761.4, "Hartree–Fock": 8770.9, "ZBL": 8804.1, "Kr–C": 8665.9, "Molière": 8652.6}, {"distance_Å": 0.3, "r²SCAN": 5835.7, "LDA": 5817.2, "PBE0": 5833.0, "ωB97M-V": 5837.8, "Hartree–Fock": 5849.1, "MP2": 5844.7, "CCSD(T)": 5844.9, "ZBL": 5721.1, "Kr–C": 5670.8, "Molière": 5857.0}, {"distance_Å": 0.35, "r²SCAN": 4013.2, "LDA": 3999.1, "PBE0": 4011.2, "ωB97M-V": 4014.7, "Hartree–Fock": 4022.0, "MP2": 4019.9, "CCSD(T)": 4019.9, "ZBL": 3879.5, "Kr–C": 3863.9, "Molière": 4149.4}, {"distance_Å": 0.4, "r²SCAN": 2794.2, "LDA": 2782.5, "PBE0": 2792.5, "ωB97M-V": 2795.0, "Hartree–Fock": 2800.4, "MP2": 2797.1, "CCSD(T)": 2797.4, "ZBL": 2719.9, "Kr–C": 2715.0, "Molière": 3035.8}, {"distance_Å": 0.45, "r²SCAN": 2009.1, "LDA": 1999.1, "PBE0": 2008.0, "ωB97M-V": 2010.1, "Hartree–Fock": 2015.1, "MP2": 2011.3, "CCSD(T)": 2011.9, "ZBL": 1958.7, "Kr–C": 1955.5, "Molière": 2273.3}, {"distance_Å": 0.5, "r²SCAN": 1483.9, "LDA": 1475.0, "PBE0": 1483.1, "ωB97M-V": 1485.1, "Hartree–Fock": 1489.8, "MP2": 1486.0, "CCSD(T)": 1486.6, "ZBL": 1441.8, "Kr–C": 1437.5, "Molière": 1731.9}, {"distance_Å": 0.6, "r²SCAN": 860.9, "LDA": 853.8, "PBE0": 860.5, "ωB97M-V": 862.3, "Hartree–Fock": 866.5, "MP2": 863.0, "CCSD(T)": 863.5, "ZBL": 822.7, "Kr–C": 816.2, "Molière": 1042.4}, {"distance_Å": 0.7, "r²SCAN": 517.6, "LDA": 512.3, "PBE0": 517.5, "ωB97M-V": 519.0, "Hartree–Fock": 522.5, "MP2": 519.2, "CCSD(T)": 519.7, "ZBL": 494.6, "Kr–C": 488.0, "Molière": 648.5}, {"distance_Å": 0.8, "r²SCAN": 305.1, "LDA": 301.0, "PBE0": 305.1, "ωB97M-V": 306.4, "Hartree–Fock": 309.0, "MP2": 305.8, "CCSD(T)": 306.4, "ZBL": 309.1, "Kr–C": 303.4, "Molière": 412.7}, {"distance_Å": 0.9, "r²SCAN": 183.1, "LDA": 179.8, "PBE0": 183.3, "ωB97M-V": 184.4, "Hartree–Fock": 186.8, "MP2": 183.3, "CCSD(T)": 184.0, "ZBL": 199.0, "Kr–C": 194.2, "Molière": 267.0}, {"distance_Å": 1.0, "r²SCAN": 113.4, "LDA": 110.7, "PBE0": 113.7, "ωB97M-V": 114.7, "Hartree–Fock": 117.1, "MP2": 113.2, "CCSD(T)": 114.2, "ZBL": 131.3, "Kr–C": 127.2, "Molière": 175.0}, {"distance_Å": 1.1, "r²SCAN": 72.22, "LDA": 69.92, "PBE0": 72.6, "ωB97M-V": 73.56, "Hartree–Fock": 76.0, "MP2": 71.91, "CCSD(T)": 72.92, "ZBL": 88.48, "Kr–C": 84.74, "Molière": 115.8}, {"distance_Å": 1.2, "r²SCAN": 46.73, "LDA": 44.72, "PBE0": 47.13, "ωB97M-V": 48.02, "Hartree–Fock": 50.44, "MP2": 46.49, "CCSD(T)": 47.42, "ZBL": 60.71, "Kr–C": 57.22, "Molière": 77.3}, {"distance_Å": 1.3, "r²SCAN": 30.3, "LDA": 28.52, "PBE0": 30.69, "ωB97M-V": 31.5, "Hartree–Fock": 33.78, "MP2": 30.17, "CCSD(T)": 30.97, "ZBL": 42.35, "Kr–C": 39.05, "Molière": 51.96}, {"distance_Å": 1.4, "r²SCAN": 19.46, "LDA": 17.9, "PBE0": 19.83, "ωB97M-V": 20.56, "Hartree–Fock": 22.61, "MP2": 19.4, "CCSD(T)": 20.08, "ZBL": 29.99, "Kr–C": 26.88, "Molière": 35.13}, {"distance_Å": 1.5, "r²SCAN": 12.27, "LDA": 10.92, "PBE0": 12.63, "ωB97M-V": 13.26, "Hartree–Fock": 15.08, "MP2": 12.26, "CCSD(T)": 12.84, "ZBL": 21.54, "Kr–C": 18.63, "Molière": 23.88}, {"distance_Å": 1.6, "r²SCAN": 7.556, "LDA": 6.377, "PBE0": 7.893, "ωB97M-V": 8.415, "Hartree–Fock": 10.01, "MP2": 7.551, "CCSD(T)": 8.044, "ZBL": 15.66, "Kr–C": 12.98, "Molière": 16.3}, {"distance_Å": 1.8, "r²SCAN": 2.57, "LDA": 1.686, "PBE0": 2.863, "ωB97M-V": 3.199, "Hartree–Fock": 4.426, "MP2": 2.569, "CCSD(T)": 2.906, "ZBL": 8.575, "Kr–C": 6.39, "Molière": 7.684}, {"distance_Å": 2.0, "r²SCAN": 0.644, "LDA": -0.007, "PBE0": 0.897, "ωB97M-V": 1.092, "Hartree–Fock": 2.027, "MP2": 0.67, "CCSD(T)": 0.87, "ZBL": 4.882, "Kr–C": 3.19, "Molière": 3.667}, {"distance_Å": 2.2, "r²SCAN": -0.013, "LDA": -0.482, "PBE0": 0.199, "ωB97M-V": 0.298, "Hartree–Fock": 0.998, "MP2": 0.05, "CCSD(T)": 0.151, "ZBL": 2.869, "Kr–C": 1.61, "Molière": 1.768}, {"distance_Å": 2.4, "r²SCAN": -0.188, "LDA": -0.517, "PBE0": -0.016, "ωB97M-V": 0.023, "Hartree–Fock": 0.541, "MP2": -0.107, "CCSD(T)": -0.061, "ZBL": 1.729, "Kr–C": 0.82, "Molière": 0.859}], "closest_approach": {"about": "The turning point of a head-on collision with that energy in the centre-of-mass frame, by interpolating each method's energies.", "values": [{"energy_eV": 1, "distance_Å": {"r²SCAN": 1.943, "LDA": 1.857, "PBE0": 1.983, "ωB97M-V": 2.015, "Hartree–Fock": 2.199, "MP2": 1.946, "CCSD(T)": 1.979, "ZBL": 2.625, "Kr–C": 2.341, "Molière": 2.358}, "formulas'_errors_in_%_of_r²SCAN's_distance": {"ZBL": 35.1, "Kr–C": 20.5, "Molière": 21.3}, "of_the_methods_but_Hartree–Fock": {"spread_in_%_of_r²SCAN's_distance": 8.2, "against_ZBL": "all stop the atoms closer together"}}, {"energy_eV": 3, "distance_Å": {"r²SCAN": 1.773, "LDA": 1.721, "PBE0": 1.791, "ωB97M-V": 1.813, "Hartree–Fock": 1.898, "MP2": 1.773, "CCSD(T)": 1.794, "ZBL": 2.183, "Kr–C": 2.018, "Molière": 2.055}, "formulas'_errors_in_%_of_r²SCAN's_distance": {"ZBL": 23.1, "Kr–C": 13.8, "Molière": 15.9}, "of_the_methods_but_Hartree–Fock": {"spread_in_%_of_r²SCAN's_distance": 5.2, "against_ZBL": "all stop the atoms closer together"}}, {"energy_eV": 10, "distance_Å": {"r²SCAN": 1.543, "LDA": 1.517, "PBE0": 1.55, "ωB97M-V": 1.563, "Hartree–Fock": 1.6, "MP2": 1.543, "CCSD(T)": 1.554, "ZBL": 1.748, "Kr–C": 1.673, "Molière": 1.73}, "formulas'_errors_in_%_of_r²SCAN's_distance": {"ZBL": 13.3, "Kr–C": 8.4, "Molière": 12.1}, "of_the_methods_but_Hartree–Fock": {"spread_in_%_of_r²SCAN's_distance": 3.0, "against_ZBL": "all stop the atoms closer together"}}, {"energy_eV": 30, "distance_Å": {"r²SCAN": 1.302, "LDA": 1.289, "PBE0": 1.305, "ωB97M-V": 1.312, "Hartree–Fock": 1.33, "MP2": 1.301, "CCSD(T)": 1.307, "ZBL": 1.4, "Kr–C": 1.37, "Molière": 1.441}, "formulas'_errors_in_%_of_r²SCAN's_distance": {"ZBL": 7.5, "Kr–C": 5.2, "Molière": 10.6}, "of_the_methods_but_Hartree–Fock": {"spread_in_%_of_r²SCAN's_distance": 1.7, "against_ZBL": "all stop the atoms closer together"}}, {"energy_eV": 100, "distance_Å": {"r²SCAN": 1.027, "LDA": 1.022, "PBE0": 1.028, "ωB97M-V": 1.03, "Hartree–Fock": 1.036, "MP2": 1.027, "CCSD(T)": 1.029, "ZBL": 1.068, "Kr–C": 1.059, "Molière": 1.136}, "formulas'_errors_in_%_of_r²SCAN's_distance": {"ZBL": 4.0, "Kr–C": 3.1, "Molière": 10.6}, "of_the_methods_but_Hartree–Fock": {"spread_in_%_of_r²SCAN's_distance": 0.8, "against_ZBL": "all stop the atoms closer together"}}, {"energy_eV": 300, "distance_Å": {"r²SCAN": 0.803, "LDA": 0.801, "PBE0": 0.803, "ωB97M-V": 0.804, "Hartree–Fock": 0.806, "MP2": 0.804, "CCSD(T)": 0.804, "ZBL": 0.807, "Kr–C": 0.802, "Molière": 0.873}, "formulas'_errors_in_%_of_r²SCAN's_distance": {"ZBL": 0.4, "Kr–C": -0.1, "Molière": 8.7}, "of_the_methods_but_Hartree–Fock": {"spread_in_%_of_r²SCAN's_distance": 0.4, "against_ZBL": "all stop the atoms closer together"}}, {"energy_eV": 1000, "distance_Å": {"r²SCAN": 0.572, "LDA": 0.57, "PBE0": 0.571, "ωB97M-V": 0.572, "Hartree–Fock": 0.573, "MP2": 0.572, "CCSD(T)": 0.572, "ZBL": 0.564, "Kr–C": 0.563, "Molière": 0.609}, "formulas'_errors_in_%_of_r²SCAN's_distance": {"ZBL": -1.3, "Kr–C": -1.5, "Molière": 6.5}, "of_the_methods_but_Hartree–Fock": {"spread_in_%_of_r²SCAN's_distance": 0.3, "against_ZBL": "all stop the atoms farther apart"}}, {"energy_eV": 3000, "distance_Å": {"r²SCAN": 0.3898, "LDA": 0.3893, "PBE0": 0.3898, "ωB97M-V": 0.3899, "Hartree–Fock": 0.3901, "MP2": 0.39, "CCSD(T)": 0.39, "ZBL": 0.3858, "Kr–C": 0.3855, "Molière": 0.402}, "formulas'_errors_in_%_of_r²SCAN's_distance": {"ZBL": -1.0, "Kr–C": -1.1, "Molière": 3.1}, "of_the_methods_but_Hartree–Fock": {"spread_in_%_of_r²SCAN's_distance": 0.2, "against_ZBL": "all stop the atoms farther apart"}}]}, "momentum_transfer_cross_section": {"about": "The classical scattering integral of 1 − cos θ over the impact area, at that energy in the centre-of-mass frame, by our own quadrature. A calculated curve counts only where it's positive, so the pair's attraction is left out. The nuclear stopping is the energy that the moving atom loses to one at rest, integrated over the impact area, and so is that area times half its loss in a head-on collision. It's for the elements' mean masses, and leaves out electronic stopping.", "values": [{"energy_eV": 100, "area_Å²": {"r²SCAN": 3.86, "LDA": 3.82, "PBE0": 3.87, "ωB97M-V": 3.89, "MP2": 3.86, "CCSD(T)": 3.88, "ZBL": 4.23, "Kr–C": 4.14, "Molière": 4.7}, "formulas'_errors_in_%_of_r²SCAN's_area": {"ZBL": 9.5, "Kr–C": 7.2, "Molière": 21.6}, "nuclear_stopping": {"Ar on Pd": {"energy_in_the_laboratory_eV": 138, "eV_Å²": {"r²SCAN": 211.0, "ZBL": 231.0}}, "Pd on Ar": {"energy_in_the_laboratory_eV": 366, "eV_Å²": {"r²SCAN": 562.0, "ZBL": 615.0}}}}, {"energy_eV": 300, "area_Å²": {"r²SCAN": 2.4, "LDA": 2.38, "PBE0": 2.4, "ωB97M-V": 2.4, "MP2": 2.4, "CCSD(T)": 2.4, "ZBL": 2.48, "Kr–C": 2.46, "Molière": 2.89}, "formulas'_errors_in_%_of_r²SCAN's_area": {"ZBL": 3.6, "Kr–C": 2.5, "Molière": 20.3}, "nuclear_stopping": {"Ar on Pd": {"energy_in_the_laboratory_eV": 413, "eV_Å²": {"r²SCAN": 393.0, "ZBL": 407.0}}, "Pd on Ar": {"energy_in_the_laboratory_eV": 1099, "eV_Å²": {"r²SCAN": 1050.0, "ZBL": 1080.0}}}}, {"energy_eV": 1000, "area_Å²": {"r²SCAN": 1.3, "LDA": 1.3, "PBE0": 1.3, "ωB97M-V": 1.3, "MP2": 1.31, "CCSD(T)": 1.31, "ZBL": 1.27, "Kr–C": 1.26, "Molière": 1.49}, "formulas'_errors_in_%_of_r²SCAN's_area": {"ZBL": -2.7, "Kr–C": -3.2, "Molière": 14.6}, "nuclear_stopping": {"Ar on Pd": {"energy_in_the_laboratory_eV": 1375, "eV_Å²": {"r²SCAN": 712.0, "ZBL": 692.0}}, "Pd on Ar": {"energy_in_the_laboratory_eV": 3664, "eV_Å²": {"r²SCAN": 1900.0, "ZBL": 1840.0}}}}, {"energy_eV": 3000, "area_Å²": {"r²SCAN": 0.638, "LDA": 0.636, "PBE0": 0.638, "ωB97M-V": 0.638, "MP2": 0.639, "CCSD(T)": 0.639, "ZBL": 0.622, "Kr–C": 0.622, "Molière": 0.704}, "formulas'_errors_in_%_of_r²SCAN's_area": {"ZBL": -2.4, "Kr–C": -2.5, "Molière": 10.4}, "nuclear_stopping": {"Ar on Pd": {"energy_in_the_laboratory_eV": 4126, "eV_Å²": {"r²SCAN": 1040.0, "ZBL": 1020.0}}, "Pd on Ar": {"energy_in_the_laboratory_eV": 10992, "eV_Å²": {"r²SCAN": 2780.0, "ZBL": 2720.0}}}}]}, "electronic_states": {"about": "In r²SCAN. The screening is the energy as a share of the bare nuclei's repulsion. The spin is the excess of electrons with one spin over those with the other, or 2S. Where S² is well over S(S + 1), the determinant mixes several spin states, and its spin needn't be the true ground state's. Other methods' spins are given where their lowest configuration's differs. A dipole is positive if the second atom's end is. The next configuration's energy is over the lowest's, and is given only where one that was run lies within 1 eV. It has to differ in its numbers of σ, π, δ or φ electrons, or of doubly filled orbitals.", "values": [{"distance_Å": 0.25, "screening": 0.184, "electrons": "25 σ, 27 π, 12 δ", "spin": 2, "S²": 2.01, "highest_filled_level_eV": -6.73, "dipole_D": -0.31, "next_configuration_eV": 0.4, "starts_tried": 17}, {"distance_Å": 0.3, "screening": 0.147, "electrons": "25 σ, 27 π, 12 δ", "spin": 2, "S²": 2.01, "highest_filled_level_eV": -5.89, "dipole_D": -0.64, "next_configuration_eV": 0.71, "starts_tried": 19}, {"distance_Å": 0.35, "screening": 0.118, "electrons": "26 σ, 28 π, 10 δ", "spin": 2, "S²": 2.15, "highest_filled_level_eV": -6.8, "dipole_D": -0.44, "starts_tried": 23}, {"distance_Å": 0.4, "screening": 0.0937, "electrons": "28 σ, 28 π, 8 δ", "spin": 0, "S²": 0.0, "highest_filled_level_eV": -5.06, "dipole_D": -3.43, "next_configuration_eV": 0.14, "starts_tried": 12}, {"distance_Å": 0.45, "screening": 0.0758, "electrons": "28 σ, 28 π, 8 δ", "spin": 0, "S²": 0.0, "highest_filled_level_eV": -3.89, "dipole_D": -3.82, "starts_tried": 7}, {"distance_Å": 0.5, "screening": 0.0622, "electrons": "28 σ, 28 π, 8 δ", "spin": 0, "S²": 0.0, "highest_filled_level_eV": -3.33, "dipole_D": -3.18, "starts_tried": 7}, {"distance_Å": 0.6, "screening": 0.0433, "electrons": "28 σ, 28 π, 8 δ", "spin": 0, "S²": 0.0, "highest_filled_level_eV": -3.37, "dipole_D": -0.69, "starts_tried": 8}, {"distance_Å": 0.7, "screening": 0.0304, "electrons": "28 σ, 28 π, 8 δ", "spin": 0, "S²": 0.0, "highest_filled_level_eV": -3.7, "dipole_D": -2.33, "starts_tried": 6}, {"distance_Å": 0.8, "screening": 0.0205, "electrons": "28 σ, 28 π, 8 δ", "spin": 0, "S²": 0.0, "highest_filled_level_eV": -5.19, "dipole_D": -0.98, "starts_tried": 6}, {"distance_Å": 0.9, "screening": 0.0138, "electrons": "28 σ, 28 π, 8 δ", "spin": 0, "S²": 0.0, "highest_filled_level_eV": -5.89, "dipole_D": 0.4, "starts_tried": 6}, {"distance_Å": 1.0, "screening": 0.00951, "electrons": "28 σ, 28 π, 8 δ", "spin": 0, "S²": 0.0, "highest_filled_level_eV": -6.29, "dipole_D": 1.27, "starts_tried": 5}, {"distance_Å": 1.1, "screening": 0.00666, "electrons": "28 σ, 28 π, 8 δ", "spin": 0, "S²": 0.0, "highest_filled_level_eV": -6.48, "dipole_D": 1.77, "starts_tried": 5}, {"distance_Å": 1.2, "screening": 0.0047, "electrons": "28 σ, 28 π, 8 δ", "spin": 0, "S²": 0.0, "highest_filled_level_eV": -6.4, "dipole_D": 1.96, "starts_tried": 5}, {"distance_Å": 1.3, "screening": 0.0033, "electrons": "28 σ, 28 π, 8 δ", "spin": 0, "S²": 0.0, "highest_filled_level_eV": -6.23, "dipole_D": 1.92, "starts_tried": 5}, {"distance_Å": 1.4, "screening": 0.00228, "electrons": "28 σ, 28 π, 8 δ", "spin": 0, "S²": 0.0, "highest_filled_level_eV": -6.11, "dipole_D": 1.76, "starts_tried": 5}, {"distance_Å": 1.5, "screening": 0.00154, "electrons": "28 σ, 28 π, 8 δ", "spin": 0, "S²": 0.0, "highest_filled_level_eV": -5.93, "dipole_D": 1.51, "starts_tried": 5}, {"distance_Å": 1.6, "screening": 0.00101, "electrons": "28 σ, 28 π, 8 δ", "spin": 0, "S²": 0.0, "highest_filled_level_eV": -5.64, "dipole_D": 1.23, "starts_tried": 8}, {"distance_Å": 1.8, "screening": 0.000388, "electrons": "28 σ, 28 π, 8 δ", "spin": 0, "S²": 0.0, "highest_filled_level_eV": -5.1, "dipole_D": 0.66, "starts_tried": 12}, {"distance_Å": 2.0, "screening": 0.000108, "electrons": "28 σ, 28 π, 8 δ", "spin": 0, "S²": 0.0, "highest_filled_level_eV": -4.67, "dipole_D": 0.18, "starts_tried": 12}, {"distance_Å": 2.2, "screening": -2.42e-06, "electrons": "28 σ, 28 π, 8 δ", "spin": 0, "S²": 0.0, "highest_filled_level_eV": -4.36, "dipole_D": -0.13, "starts_tried": 12}, {"distance_Å": 2.4, "screening": -3.78e-05, "electrons": "28 σ, 28 π, 8 δ", "spin": 0, "S²": 0.0, "highest_filled_level_eV": -4.16, "dipole_D": -0.29, "starts_tried": 12}]}, "convergence_with_the_basis": [{"distance_Å": 0.4, "r²SCAN_eV": {"double_zeta": 2816.4, "triple_zeta": 2794.2, "quadruple_zeta": 2791.4}, "triple_over_quadruple_in_%": 0.1}, {"distance_Å": 0.8, "r²SCAN_eV": {"double_zeta": 310.4, "triple_zeta": 305.1, "quadruple_zeta": 304.3}, "triple_over_quadruple_in_%": 0.2}, {"distance_Å": 1.3, "r²SCAN_eV": {"double_zeta": 31.8, "triple_zeta": 30.3, "quadruple_zeta": 30.2}, "triple_over_quadruple_in_%": 0.3}, {"distance_Å": 1.8, "r²SCAN_eV": {"double_zeta": 2.744, "triple_zeta": 2.57, "quadruple_zeta": 2.541}, "triple_over_quadruple_in_%": 1.2}], "against_VASP": {"about": "How close VASP's PAW files can come. These are other runs than those above: r²SCAN without spin and with Fermi smearing of 0.3 eV, for the pair and its atoms, so that both codes treat spin and occupations alike. The values are free energies. VASP had its PBE-made files, a cubic box of 11 Å and the stated cutoff. Its error is against PySCF with all electrons, and includes those of its frozen cores, its overlapping spheres, its cutoff and its box, and that of PySCF's basis. The box's reached 3.5% in tests with Cs, at 3 eV. VASP's error is given as a percentage only where the all-electron repulsion is over 3 eV. A null is a run that didn't converge or finish, as VASP's may not where its spheres overlap far.", "values": [{"distance_Å": 0.9, "all_electrons_eV": 183.3, "VASP_eV": {"Ar and Pd at 400 eV": 134.0, "Ar and Pd_pv at 400 eV": 171.6, "Ar_GW and Pd_sv_GW at 900 eV": 178.7}, "error_in_%": {"Ar and Pd at 400 eV": -26.9, "Ar and Pd_pv at 400 eV": -6.4, "Ar_GW and Pd_sv_GW at 900 eV": -2.5}}, {"distance_Å": 1.0, "all_electrons_eV": 113.7, "VASP_eV": {"Ar and Pd at 400 eV": 95.84, "Ar and Pd_pv at 400 eV": 116.1, "Ar_GW and Pd_sv_GW at 900 eV": 114.1}, "error_in_%": {"Ar and Pd at 400 eV": -15.7, "Ar and Pd_pv at 400 eV": 2.2, "Ar_GW and Pd_sv_GW at 900 eV": 0.4}}, {"distance_Å": 1.1, "all_electrons_eV": 72.48, "VASP_eV": {"Ar and Pd at 400 eV": 68.64, "Ar and Pd_pv at 400 eV": 78.04, "Ar_GW and Pd_sv_GW at 900 eV": 74.52}, "error_in_%": {"Ar and Pd at 400 eV": -5.3, "Ar and Pd_pv at 400 eV": 7.7, "Ar_GW and Pd_sv_GW at 900 eV": 2.8}}, {"distance_Å": 1.2, "all_electrons_eV": 46.99, "VASP_eV": {"Ar and Pd at 400 eV": 47.61, "Ar and Pd_pv at 400 eV": 51.39, "Ar_GW and Pd_sv_GW at 900 eV": 49.01}, "error_in_%": {"Ar and Pd at 400 eV": 1.3, "Ar and Pd_pv at 400 eV": 9.4, "Ar_GW and Pd_sv_GW at 900 eV": 4.3}}, {"distance_Å": 1.3, "all_electrons_eV": 30.56, "VASP_eV": {"Ar and Pd at 400 eV": 31.56, "Ar and Pd_pv at 400 eV": 33.07, "Ar_GW and Pd_sv_GW at 900 eV": 31.9}, "error_in_%": {"Ar and Pd at 400 eV": 3.3, "Ar and Pd_pv at 400 eV": 8.2, "Ar_GW and Pd_sv_GW at 900 eV": 4.4}}, {"distance_Å": 1.4, "all_electrons_eV": 19.72, "VASP_eV": {"Ar and Pd at 400 eV": 20.2, "Ar and Pd_pv at 400 eV": 20.86, "Ar_GW and Pd_sv_GW at 900 eV": 20.41}, "error_in_%": {"Ar and Pd at 400 eV": 2.5, "Ar and Pd_pv at 400 eV": 5.8, "Ar_GW and Pd_sv_GW at 900 eV": 3.5}}, {"distance_Å": 1.5, "all_electrons_eV": 12.53, "VASP_eV": {"Ar and Pd at 400 eV": 12.7, "Ar and Pd_pv at 400 eV": 12.98, "Ar_GW and Pd_sv_GW at 900 eV": 12.83}, "error_in_%": {"Ar and Pd at 400 eV": 1.3, "Ar and Pd_pv at 400 eV": 3.5, "Ar_GW and Pd_sv_GW at 900 eV": 2.4}}, {"distance_Å": 1.6, "all_electrons_eV": 7.814, "VASP_eV": {"Ar and Pd at 400 eV": 7.888, "Ar and Pd_pv at 400 eV": 7.979, "Ar_GW and Pd_sv_GW at 900 eV": 7.923}, "error_in_%": {"Ar and Pd at 400 eV": 0.9, "Ar and Pd_pv at 400 eV": 2.1, "Ar_GW and Pd_sv_GW at 900 eV": 1.4}}, {"distance_Å": 1.8, "all_electrons_eV": 2.819, "VASP_eV": {"Ar and Pd at 400 eV": 2.87, "Ar and Pd_pv at 400 eV": 2.864, "Ar_GW and Pd_sv_GW at 900 eV": 2.823}}, {"distance_Å": 2.0, "all_electrons_eV": 0.873, "VASP_eV": {"Ar and Pd at 400 eV": 0.897, "Ar and Pd_pv at 400 eV": 0.898, "Ar_GW and Pd_sv_GW at 900 eV": 0.868}}, {"distance_Å": 2.2, "all_electrons_eV": 0.181, "VASP_eV": {"Ar and Pd at 400 eV": 0.196, "Ar and Pd_pv at 400 eV": 0.197, "Ar_GW and Pd_sv_GW at 900 eV": 0.176}}]}, "run_times": ["a free atom's levels in PySCF, in r²SCAN and then Hartree–Fock, to choose its frozen core, 2 runs (1 atoms): 3 to 4 s each on 16 vCPUs (AMD EPYC).", "all-electron runs of a free atom in PySCF: a search of its configurations in r²SCAN, and then LDA, PBE0, ωB97M-V, Hartree–Fock, MP2 and CCSD(T), 2 runs (1 atoms): 6 to 96 s each on 16 vCPUs (AMD EPYC, Intel Xeon).", "all-electron runs of the pair at each distance in PySCF: a search of its configurations in r²SCAN, and then LDA, PBE0, ωB97M-V, Hartree–Fock, MP2 and CCSD(T) (2 atoms): 738 s on 32 vCPUs (AMD EPYC).", "a search of the pair's configurations, in all-electron Hartree–Fock in PySCF (2 atoms): 550 s on 16 vCPUs (Intel Xeon).", "all-electron runs of a free atom in PySCF, from each high-spin filling of its s and d orbitals: r²SCAN, LDA, PBE0, ωB97M-V, Hartree–Fock, MP2 and CCSD(T) (1 atoms): 70 s on 16 vCPUs (AMD EPYC).", "all-electron r²SCAN single points without spin in PySCF, of the pair and its atoms (2 atoms): 86 s on 16 vCPUs (AMD EPYC)."]}